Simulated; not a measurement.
{"formula": "Y4NiRh", "space_group": "C2/c", "property": "magnetic ground state among collinear orders", "method": {"name": "r²SCAN", "program": "dft", "known_error": "On metals of V to Ni other than oxides and halides in our tests, it told rightly whether a magnet has a net moment or is an antiferromagnet in 82 of 96, made strong magnets' net moments 14% too large on average, and gave moments to 13 of 22 that have no magnetic order. Its competing phases and elements may have used any of our builds. Put on one zero, their energies agreed within 0.13 meV per atom in nine of ten, but about one magnetic run in fifty ended in another state."}, "structure": {"cell": {"a": 8.857, "b": 13.266, "c": 6.328, "beta": 126.37}, "sites": [["Y", "8f", 0.1371, 0.1811, 0.1098], ["Y", "8f", 0.2037, 0.4383, 0.2679], ["Ni", "4e", 0, 0.9969, 0.25], ["Rh", "4e", 0, 0.6372, 0.25]], "relaxed_in": "r²SCAN", "starting_structure": "a calculated one from the Alexandria database"}, "values": {"magnetic_order": "none", "kind_of_order_is_decided_in_this_method": true, "net_moment_μB_per_formula_unit": 0.0}, "ground_state": {"method": "r²SCAN", "program": "dft", "energy_above_hull_meV_per_atom": 68}, "notes_on_the_results": {"notes": ["No lower state came from starting with parallel or opposed spins."]}}